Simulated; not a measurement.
{"formula": "NaCaNpBr6", "space_group": "P-31c", "property": "refractive index and optical absorption", "method": {"name": "r²SCAN+rVV10 by independent particles, moved to HSE06's gap, without excitons, local fields, phonons or spin–orbit coupling", "program": "dft", "known_error": "We have no test on magnets, and in our tests on 54 other crystals with direct gaps over 1.2 eV, it missed the refractive index measured below the gap by 3% on average."}, "notes": ["In a magnet one shift for all transitions is crude, and those within an ion's own shell, which colour many such crystals, are missing. With Np, spin–orbit coupling could lower the edge by anything from almost nothing to about 1.2 eV, and no value from this spectrum is corrected for that. If p, d or f levels of Np form a band edge, spin–orbit coupling mixes them, which can brighten a weak or forbidden transition, though not one that parity forbids, and can shrink the spread between polarisations. r²SCAN+rVV10 misplaces the f levels of Np, so the transitions from or to them are unreliable.", "Spin–orbit coupling, which is left out, splits a partly filled f shell, and may change the gap and this spectrum markedly.", "The onsets share the error of HSE06's gap. We have no test on such magnets, and in our tests on four magnetic dioxides of actinides HSE06 missed the measured gap by 0.3 eV on average.", "The remaining notes are on the crystal's structure and ground state.", "A partly filled 5f shell has several states in r²SCAN, and a calculation can end in one that is up to 0.1 eV per atom above the lowest, with another gap and another ranking of the magnetic orders.", "The ground state's moments on neptunium are the spins alone, without the orbital moments that spin–orbit coupling brings. The real moments on neptunium, and their order, may be quite different, or they may vanish.", "r²SCAN puts the filled 5f levels of neptunium too high and the empty ones too low, so the real gap may be much wider than r²SCAN's, as it was by 1.5 to 2 eV in our tests of three dioxides.", "With spin–orbit coupling a gap in r²SCAN+rVV10 is usually too narrow, so it needn't be nearer the real one than the gap without.", "r²SCAN+rVV10 can choose the wrong magnetic order, or give one to a crystal that really has none."], "caution": "The crystal's structure or ground state is in some doubt; see the notes after the results.", "values": {"refractive_index_at_long_wavelengths": 1.76, "electronic_permittivity": 3.1, "refractive_index_at_589_nm": 1.79, "refractive_index_at_589_nm_by_polarisation": {"across c": 1.81, "along c": 1.76}, "birefringence_at_long_wavelengths": 0.041, "birefringence_at_589_nm": 0.047, "abbe_number": 35, "onset_of_direct_absorption_at_1_per_μm_eV": 4.69, "onset_above_band_gap_eV": 0.98, "onset_of_direct_absorption_at_10_per_μm_eV": 4.88, "direct_absorption_at_589_nm_per_μm": 0, "efficiency_of_an_ideal_solar_cell_0.5_μm_thick_by_direct_absorption_percent": 0.1}, "structure": {"cell": {"a": 7.34, "c": 12.711}, "sites": [["Na", "2b", 0, 0, 0], ["Ca", "2c", "1/3", "2/3", 0.25], ["Np", "2d", "2/3", "1/3", 0.25], ["Br", "12i", -0.0024, 0.342, 0.625]], "relaxed_in": "r²SCAN+rVV10", "starting_structure": "a calculated one from the Alexandria database"}, "ground_state": {"method": "r²SCAN+rVV10", "program": "dft", "energy_above_hull_meV_per_atom": 46, "magnetic_order": "ferromagnetic", "kind_of_order_is_decided_in_this_method": false}, "notes_on_the_results": {"notes": ["Every transition is moved up by 1.78 eV, which makes the least direct gap 3.76 eV, as in HSE06. The band gap in HSE06 is 3.71 eV, and without phonons nothing is absorbed between the two.", "The transition across r²SCAN+rVV10's least direct gap, at Γ, is forbidden or nearly so: its Kane energy 2|p|²/m is under 0.01 eV. The first transition at that point whose mean Kane energy is 1 eV or more lies 1.31 eV higher.", "Direct absorption that is under 1 per μm, but can still matter in a thick piece, begins at the least direct gap of 3.76 eV.", "Some polarisation reaches 1 per μm at 4.68 eV, and at 4.84 eV all of them do, a spread of 0.15 eV. By axis, it is first reached at 4.68 eV across c and 4.84 eV along c.", "Up to 11 eV, the mean ε₂, smoothed by 0.1 eV, has peaks of 1.5 at 5.1 eV, 4.2 at 7.8 eV and 5.0 at 10.1 eV.", "The remaining notes are on the crystal's structure and ground state.", "The magnetic order is undecided, since the lowest states are too close to rank with confidence. The spins lie 7.3 Å or more apart and hardly couple, so they would be paramagnetic at all but the lowest temperatures."]}, "run_times": {"this_property": ["HSE06 single point with band energies (18 atoms, 18 k-points, bands at 2 k-points, spin-polarised): 5.8 min on 16 vCPUs (Intel Xeon).", "HSE06 single point with band energies (18 atoms, 18 k-points, bands at 2 k-points, spin-polarised): 3.6 min on 32 vCPUs (Intel Xeon).", "PBEsol+U single point, 3 runs (18 atoms, 2×2×2 k-mesh, spin-polarised): 26 s to 2.2 min each on 4 vCPUs (Intel Xeon), summing to 3.3 min.", "PBEsol+U search for the lowest filling of the orbitals (18 atoms, 2×2×2 k-mesh, spin-polarised, light settings): 96 s on 4 vCPUs (Intel Xeon).", "r²SCAN+rVV10 single point with independent-particle optics, 2 runs (18 atoms, 75 k-points, spin-polarised): 83 s (1 k-point for the optics, 70 empty bands) and 11 min (136 empty bands, k·p interpolation between the k-points) on 16 vCPUs (Intel Xeon).", "Together these used 7.2 vCPU-hours."]}}